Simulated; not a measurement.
{"formula": "CaYCu4", "space_group": "Immm", "property": "electric field gradients and quadrupole couplings", "method": {"name": "r²SCAN", "program": "dft", "known_error": "In our tests on 74 crystals, 83 quadrupole couplings of various elements lay typically 10% from the measured ones, and within 25% four times in five, though small ones can be far off."}, "notes": ["The gradients are for atoms at rest. Vzz is the tensor's principal value of largest size. A coupling is the size of eQVzz/h, for the isotope's tabulated quadrupole moment Q (Stone, IAEA, INDC(NDS)-0833, 2021)."], "caution": "Some of these results are doubtful; see the notes after them.", "structure": {"cell": {"a": 4.165, "b": 7.206, "c": 7.499}, "sites": [["Ca", "2a", 0, 0, 0], ["Y", "2c", 0.5, 0.5, 0], ["Cu", "8l", 0, 0.333, 0.2411]], "relaxed_in": "r²SCAN", "starting_structure": "a calculated one from the Alexandria database"}, "values": {"sites": {"Ca": {"Vzz_1e21_V_per_m2": -1.45, "asymmetry": 0.95, "isotope": "43Ca", "quadrupole_coupling_size_MHz": 1.43, "highest_NQR_line_MHz": 0.277}, "Y": {"Vzz_1e21_V_per_m2": 3.03, "asymmetry": 0.73}, "Cu": {"Vzz_1e21_V_per_m2": 4.23, "asymmetry": 0.04, "Vzz_axis": "along c", "isotope": "63Cu", "quadrupole_coupling_size_MHz": 22.5, "highest_NQR_line_MHz": 11.3}}}, "ground_state": {"method": "r²SCAN", "program": "dft", "energy_above_hull_meV_per_atom": 38, "magnetic_order": "none"}, "notes_on_the_results": {"notes": ["Among the atoms of Cu, Vzz lies along 2 different directions.", "By Löwdin's projections, Cu's d orbitals hold 9.77 electrons, and dxy + dx²−y² − (dxz + dyz)/2 − dz² is −0.02, with z along the axis of Vzz. These counts move charge from anions to cations, so they compare only between sites with like neighbours, and to about 0.03 electron. A positive imbalance makes Vzz more positive, but uneven p orbitals, which aren't counted, often outweigh it.", "At Ca and Y, a coarser mesh of k-points may change the gradient by up to a quarter, or by 0.04 × 10²¹ V/m² where it is small.", "Where the asymmetry is near 1, Vzz's sign and axis say little."]}, "run_times": {"this_property": ["r²SCAN single point with electric field gradients, 2 runs (6 atoms): 14 s (2,048 k-points) and 23 s (4,000 k-points) on 16 vCPUs (Intel Xeon).", "r²SCAN single point (6 atoms, 768 k-points): 44 s on 4 vCPUs (Intel Xeon).", "Together these used 13 vCPU-minutes."]}}